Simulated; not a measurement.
{"formula": "BaZnSn2", "space_group": "Cmcm", "property": "surface energy and work function", "of": {"face": "(1 1 0)", "termination": "Ba, with Sn at 0.70 Å beneath it as cut"}, "method": {"name": "r²SCAN on a slab", "program": "dft"}, "notes": ["The cut breaks 16.8 Ba–Sn (3.69 to 3.81 Å), 8.4 Ba–Zn (3.75 Å) and 4.2 Zn–Sn (2.87 Å) bonds per nm², for the two new faces together.", "The slab is bare and stoichiometric. A learned potential (PET-OMat) chose its cut and starting positions, from which r²SCAN relaxed it.", "The values leave out spin–orbit coupling."], "caution": "Some of these results are doubtful; see the notes after them.", "structure": {"cell": {"a": 5.058, "b": 19.381, "c": 4.759}, "sites": [["Ba", "4c", 0, 0.1061, 0.25], ["Zn", "4c", 0, 0.3213, 0.25], ["Sn", "4c", 0, 0.4587, 0.25], ["Sn", "4c", 0, 0.751, 0.25]], "relaxed_in": "r²SCAN", "starting_structure": "a calculated one from the Alexandria database", "slab": {"atoms": 24, "thickness_A": 14.7, "surface_cell": {"a": 4.76, "b": 10.02, "gamma": 90.0}}}, "values": {"surface_energy_J_per_m2": null, "work_function_eV": null}, "ground_state": {"method": "r²SCAN", "program": "dft", "energy_above_hull_meV_per_atom": 15, "magnetic_order": "none"}, "notes_on_the_results": {"notes": ["More than 3.5 Å below the face, neighbouring atoms move 0.5 Å against each other as the slab relaxes, so it may no longer be a piece of this crystal. So its figures are unreliable, and none is given as a value."], "on_the_method": {"known_error": "None applies, since it gives no value."}}, "run_times": {"this_property": ["The learned potential PET-OMat, first guess at the structure, which DFT may not use (8 atoms): 9 s on 4 vCPUs (AMD EPYC).", "The learned potential PET-OMat, screening and relaxations of candidate slabs, 4 runs (at most 112 atoms): from 28 s (1 face) to 3.5 min (13 faces) on 16 vCPUs, summing to 5.5 min.", "r²SCAN relaxation in a fixed cell, 4 runs (cell with vacuum): from 39 s (16 atoms, 64 k-points, 5 steps) to 1.9 min (24 atoms, 32 k-points, 7 steps) on 16 vCPUs (Intel Xeon), summing to 5.6 min.", "r²SCAN single point, 8 runs: from 16 s (8 atoms, 1,008 k-points) to 2.4 min (32 atoms, 72 k-points, cell with vacuum) on 16 vCPUs, summing to 9.8 min.", "Together these used 5.6 vCPU-hours.", "These runs were for 4 cuts of its faces together."]}}